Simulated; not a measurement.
{"formula": "K3CeDy3S8", "space_group": "R-3m", "property": "band gap", "method": {"name": "HSE06, without phonons or spin–orbit coupling", "program": "our DFT code", "known_error": "In our three tests on gaps that end in an empty f level, HSE06 without spin–orbit coupling lay 0 to 1.1 eV above the measured optical gap."}, "notes": ["Real 4f levels can lie within the gap, and absorb light below it.", "Coordinates of k are in the reciprocal axes of the conventional cell.", "The remaining notes are on the crystal's structure and ground state.", "Dy is calculated as trivalent, with its 4f electrons held in the core, so their moment and levels are left out. Its PAW file is pslibrary's, regenerated with an added f projector that was set by agreement with VASP.", "r²SCAN leaves the 4f electron of trivalent Ce at the Fermi level, which can make an insulator a metal. A partly filled 4f shell has several states in r²SCAN, and a calculation can end in one that is up to 0.1 eV per atom above the lowest."], "caution": "The crystal's structure or ground state is in some doubt; see the notes after the results.", "values": {"band_gap_eV": 2.54, "gap_type": "indirect", "valence_top_at": "Γ", "conduction_bottom_at": "zone-boundary point k = (0, 0, 1.5)", "least_direct_gap_eV": 2.6, "least_direct_gap_at": "zone-boundary point k = (0, 0, 1.5)"}, "structure": {"cell": {"a": 8.018, "c": 22.004}, "sites": [["K", "9d", 0.5, 0, 0.5], ["Ce", "3a", 0, 0, 0], ["Dy", "9e", 0.5, 0, 0], ["S", "6c", 0, 0, 0.2658], ["S", "18h", 0.1659, 0.8341, 0.0666]], "relaxed_in": "r²SCAN+rVV10", "starting_structure": "a calculated one from the Alexandria database"}, "ground_state": {"method": "r²SCAN+rVV10", "program": "our DFT code", "energy_above_hull_meV_per_atom": 31, "band_gap_eV": 1.46, "magnetic_order_without_the_4f_moments_of_Dy": "none"}, "notes_on_the_results": {"notes": ["The remaining notes are on the crystal's structure and ground state.", "Its Ce comes out tetravalent, with no moment, which is doubtful in a compound without N, O, F or Cl: in our tests Ce was trivalent in all 30 such compounds that had a gap and a measured structure, though most of their formulas ask for that. So the real crystal, if it exists, may have moments on Ce, and then a narrower gap or none, whatever the method's usual error."]}, "run_times": {"this_property": ["Our DFT code, HSE06 single point with band energies (15 atoms, 50 k-points, bands at 2 k-points): 4.6 min on 16 vCPUs (Intel Xeon)."]}}